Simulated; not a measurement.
{"material": "amorphous Zn₆₂In₃₈ oxide", "nominal_atomic_percent": {"In": 17.35, "O": 54.34, "Zn": 28.31}, "how_its_cells_were_made": "The learned potential PET-MAD-S 1.6 cooled 6 melts of about 102 atoms (starting temperature 2900 to 3400 K) at 63 to 590 K/ps, with its pressure corrected to DFT's, to 45% of their starting temperature, and then to 300 K in a few ps. VASP, in r²SCAN+rVV10 without spin, then relaxed each glass's atoms and volume at 0 K. Springs kept the hot anions from pairing. So fast a quench leaves more disorder than a real glass has, and the composition may really crystallise or unmix.", "cells": 6, "density": {"method": "The volume that VASP's r²SCAN+rVV10 gave after the learned potential's quench.", "known_error": "It was 4% from the measured density (root mean square) in 45 oxide glasses and dense films.", "g_per_cm3": 6.13}, "thermal_conductivity": {"method": "Calculated by the harmonic theory of Allen and Feldman, in r²SCAN+rVV10 without spin, by our plane-wave PAW DFT code. That relaxed each cell's atoms again at its volume, to 0.003 eV/Å, and found its force constants by perturbation theory, at 500 eV and Γ. They were interpolated to 4×4×4 wavevectors, with the long-ranged forces of the Born charges. A mode's diffusivity sums its couplings to the others by the heat flux, and we gave that sum's delta function a Gaussian's standard deviation of 0.88 to 0.96 meV, which is four spacings of the lower half of the modes. The modes have Bose–Einstein statistics, and the structure is frozen at every temperature. Anharmonicity, the long free paths of sound waves, any electrons' heat and a film's interfaces are left out.", "known_error": "It usually reads low, and it failed its check on films. For about 55 bulk oxide glasses at room temperature, it gave a median 0.8 of the measured value, and 0.65 to 1.1 for eight in ten. About a quarter of those were measured as diffusivities, which we multiplied by our own heat capacities. For 19 oxide and nitride films the median was 0.8 too, but that range was 0.5 to 1.6, and it predicted the changes between one laboratory's films no better than assuming none. In–Zn and In–Ga–Zn oxides read 0.45 to 0.75, and no oxide of Hf or Zr could be checked. Other temperatures are nearly unchecked, and the cold values can be much lower still, as Si₃N₄'s was at 100 K.", "numerical_tests": "In tests on three to fourteen oxide cells each, other k-points, a higher cutoff or HSE06 moved the value at 300 K by under 2%. Twice the atoms moved Al₂O₃'s by 2%, and SiO₂'s by −1 ± 8%. VASP's force constants, with our own sum, agreed within 3% in two cells.", "at_300_k_w_per_m_k": 0.768, "its_standard_error_over_the_cells": 0.01, "by_cell_at_300_k_w_per_m_k": {"1": 0.738, "2": 0.77, "3": 0.784, "4": 0.8, "5": 0.722, "6": 0.797}, "thermal_diffusivity_at_300_k_mm2_per_s": 0.293, "by_temperature_w_per_m_k": {"100 K": 0.459, "150 K": 0.587, "200 K": 0.672, "250 K": 0.729, "300 K": 0.768, "400 K": 0.814, "500 K": 0.839, "600 K": 0.853}}, "minimum_thermal_conductivity": {"method": "Cahill and Pohl's formula, for comparison, with the speeds of sound from Voigt's averages of VASP's r²SCAN+rVV10 elastic constants. For those a learned potential proposed how the ions follow a strain.", "known_error": "For about 75 oxides and nitrides, the value at 300 K was a median 1.0 times the measured one, and 0.7 to 1.6 for eight in ten. Such cells' Young's moduli average about a fifth under the measured ones, so the speeds are probably a tenth low.", "longitudinal_and_transverse_speeds_km_per_s": [4.93, 2.43], "at_300_k_w_per_m_k": 0.9, "at_high_temperature_w_per_m_k": 1.0}, "thermodynamics": {"method": "Our harmonic sums over the same r²SCAN+rVV10 modes of our DFT code, at constant volume.", "known_error": "They weren't checked against measurements. They leave out anharmonicity, expansion, the glass transition and the configurational entropy.", "heat_capacity_j_per_g_k": {"100 K": 0.203, "150 K": 0.287, "200 K": 0.351, "250 K": 0.395, "300 K": 0.427, "400 K": 0.465, "500 K": 0.486, "600 K": 0.498}, "vibrational_entropy_at_300_k_j_per_k_and_mole_of_atoms": 23.4, "zero_point_energy_mev_per_atom": 57.9}, "vibrations": {"method": "Our sums over the same harmonic r²SCAN+rVV10 modes and Allen–Feldman diffusivities of our DFT code, with the cells pooled. A participation ratio is 1 where all atoms share a mode's energy equally.", "known_error": "They weren't checked against measurements. In four cells of various glasses, VASP's wavenumbers agreed within about 5 cm⁻¹ (root mean square). So small a cell describes the lowest band poorly, and overstates a localised mode's participation ratio.", "columns": ["per cent of the modes", "their mean diffusivity in mm²/s", "per cent of the conductivity at 300 K", "their mean participation ratio at Γ", "per cent of the infrared intensity at Γ, by the Born charges of every cell"], "by_wavenumber_per_cm": {"0 to 50": [2.0, 0.812, 6.9, 0.2, 0.3], "50 to 100": [11.2, 0.427, 19.9, 0.32, 1.0], "100 to 150": [14.3, 0.374, 21.9, 0.34, 1.8], "150 to 200": [9.7, 0.357, 13.9, 0.37, 2.9], "200 to 250": [8.6, 0.258, 8.5, 0.36, 4.2], "250 to 300": [6.2, 0.135, 3.1, 0.28, 9.6], "300 to 350": [6.3, 0.17, 3.7, 0.23, 15.3], "350 to 400": [6.9, 0.218, 4.9, 0.25, 20.5], "400 to 450": [6.8, 0.237, 4.9, 0.25, 15.9], "450 to 500": [7.1, 0.229, 4.5, 0.26, 12.7], "500 to 550": [7.0, 0.21, 3.8, 0.24, 6.3], "550 to 600": [6.4, 0.176, 2.6, 0.2, 4.9], "600 to 650": [5.0, 0.117, 1.2, 0.13, 2.8], "650 to 700": [2.3, 0.044, 0.2, 0.05, 1.6], "700 to 750": [0.2, 0.011, 0.0, 0.03, 0.1]}}, "dielectric_response": {"method": "Perturbation theory in r²SCAN+rVV10 by our DFT code, on a shifted 2×2×2 mesh, with the ions' part from the harmonic modes at Γ. One soft mode can dominate that part in a cell, so these are medians over every cell.", "known_error": "These weren't themselves checked against measurements. In 356 oxide cells both constants were a median 2% above those of a method in VASP, whose static constant erred by about 25% against measured oxides. That one was 1.6 to 1.8 times too high for five of nine films with much La or Zr, and only 0.4 to 0.6 of the four highest measured constants, those of Nb₂O₅, SrTa₂O₆, LaLuO₃ and a bismuth borate.", "electronic_dielectric_constant": 4.49, "static_dielectric_constant": 13.4, "mean_born_charges_e": {"In": 3.16, "O": -2.11, "Zn": 2.11}}, "notes_on_the_results": {"remarks": ["1 of the 6 melts showed Bragg peaks at first, and ended amorphous only when cooled again, faster."]}, "run_times": ["r²SCAN+rVV10 relaxation, perturbation theory with a field and Allen–Feldman sums in our DFT code, 6 runs (96 to 103 atoms): 468 to 930 s each on 16 vCPUs (AMD EPYC)."]}